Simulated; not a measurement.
{"formula": "InAlSb2", "space_group": "I-42d", "property": "point defect", "of": {"defect": "interstitial Al"}, "method": {"name": "r²SCAN+rVV10 supercell at one k-point, searched from several starting structures in PBEsol, corrected for its size, and set against HSE06's band edges", "program": "VASP 6.6.1, with our DFT code for the band edges and the permittivity, and pydefect 0.10.1 for the correction", "known_error": "This sort of defect wasn't checked systematically, but donors' levels deeper than 0.1 eV were 0.4 eV from measured ones on average, and anion vacancies' 0.6 eV; formation energies were 0.5 eV off for Schottky and Frenkel pairs, nearly all in halides, and a like calculation of neutral oxygen vacancies was 0.8 eV off."}, "notes": ["Charges from +3 to −3 were calculated, in a supercell of 48 atoms whose images lie 11.8 Å apart. There, at one mean-value k-point, away from Γ, VASP relaxed 52 defect structures with PBEsol, and then, with r²SCAN+rVV10, the best at each charge that the defect held. A relaxation stops, often at its first step in the second functional, once it is predicted to gain under 4 meV more in the first or 8 meV in the second, and that gain is counted. One that runs out of steps may have up to 50 meV left. The size correction (after Kumagai and Oba) uses a static permittivity of 13.6 to 13.8 by axis.", "The remaining notes are on the crystal's structure and ground state.", "Without spin–orbit coupling, a narrow gap in r²SCAN+rVV10 of a compound of Sb, Te, Hg or Tl can be too wide as well as too narrow.", "With spin–orbit coupling a gap in r²SCAN+rVV10 is usually too narrow, so it needn't be nearer the real one than the gap without."], "caution": "Some of these results are doubtful; see the notes after them.", "structure": {"cell": {"a": 6.335, "c": 12.634}, "sites": [["In", "4a", 0, 0, 0], ["Al", "4b", 0, 0, 0.5], ["Sb", "8d", 0.271, 0.25, 0.125]], "relaxed_in": "r²SCAN+rVV10", "starting_structure": "a calculated one from the Alexandria database"}, "values": {"host_band_gap_eV": 1.33, "stable_charges": [1, -1], "transition_levels": [{"charges": "+1/-1", "above_valence_band_eV": 1.13, "below_conduction_band_eV": 0.2}], "formation_energy_with_fermi_level_at_valence_band_top_eV": {"+3": 1.9, "+2": 1.46, "+1": 1.25, "-1": 3.51, "-2": 5.5}, "formation_energy_with_fermi_level_in_mid_gap_eV": 1.92, "growth_for_these_energies": {"favours_the_defect": "most", "chemical_potentials_from_elements_at_0_K_eV": {"Al": -0.07}, "in_equilibrium_with": ["elemental In", "solid AlSb from the Materials Project"]}, "opposite_growth": {"chemical_potentials_from_elements_at_0_K_eV": {"Al": -0.48}, "in_equilibrium_with": ["elemental Sb", "solid InSb from the Materials Project"], "adds_to_formation_energy_eV": 0.42}}, "ground_state": {"method": "r²SCAN+rVV10", "program": "our DFT code", "energy_above_hull_meV_per_atom": 0, "magnetic_order": "none"}, "notes_on_the_results": {"notes": ["Aligned by the mean electrostatic potential, HSE06's valence-band top lies 0.17 eV below r²SCAN+rVV10's, and its conduction-band bottom 0.07 eV above r²SCAN+rVV10's, whose gap is 1.09 eV with the supercell's settings. These values leave out spin–orbit coupling, which narrows the ground state's gap by 0.20 eV. Unless it is said below, a deep level stays put while those edges move, so its depth changes by that edge's shift.", "The level (+1/−1) takes more than one electron at once (negative U), and there the charge 0 lies 0.19 eV higher by a hydrogen-like estimate.", "At a charge of +1, it has 4 Sb at 2.66 to 2.79 Å and 1 In at 2.88 Å, and one In atom has moved 2.7 Å away from it. At a charge of −1, it has 4 Sb at 2.68 to 2.72 Å and 1 In at 3.06 Å, and one In atom has moved 3.0 Å away from it.", "At a charge of +3 it or the atoms near it can rearrange, but the best such structure that was found misses being stable by 0.65 eV where it comes nearest: it has 4 Sb at 2.75 Å, 3 In at 3.21 to 3.31 Å and 3 Al at 3.23 to 3.34 Å.", "From its element at 0 K, whatever else that would form, it costs 0.07 eV less.", "At charges of +3, +1, −1 and −3, 14 of the structures began with this Al exchanged with a nearby In. Low-lying results were relaxed at neighbouring charges too. The promising ones were relaxed with r²SCAN+rVV10 too, and were to count only where they lay over 0.05 eV below the best other structure. In VASP's runs with r²SCAN+rVV10, those led to a lower structure than the rest of the search did, by 0.19 eV at +2, 0.23 eV at +1, 1.00 eV at −1, 0.19 eV at −2 and 0.10 eV at −3. At +2, +1, −1, −2 and −3 this Al has taken the place of one In, and lies 0.10 to 0.16 Å from that site. So the defect is there really Al on In's site, with an interstitial In 2.88 to 3.17 Å away. At +1 that In has 3 Al at 2.88 to 2.91 Å, 1 In at 2.97 Å and 6 Sb at 3.15 to 3.20 Å. No barrier between the forms was calculated, so a higher one may persist, with other levels. At +3 a structure with this Al on In's site and one with it as an ordinary interstitial are about equally low, so which of them the defect takes is uncertain. At −3 a structure with this Al on In's site and one with it sharing In's site are about equally low, so which of them the defect takes is uncertain. The distortions that might trap a carrier at +1 were sought only on the Al and the atoms nearest it, which needn't include the displaced In. Once this Al has the site of one In, and that atom lies about 4.9 Å away or more, the two are taken as separate defects, and aren't counted here. Those may together cost less.", "Where this defect's charge is −2 or −3, an atom has left its site, or a carrier lies some way off, so the defect has no clear centre. The size correction's point charge is then put at whichever of several places, among the defect's parts, makes the correction largest. One point charge describes so extended a defect only roughly, so those energies and their levels are less sure.", "With the Fermi level at the valence-band top, the formation energy is 7.35 eV at a charge of −3. By these runs that charge is never stable, and in a larger cell the defect may not keep it.", "At a charge of −2, where it isn't stable, the last carriers may be the band's own, which only so small a cell holds near the defect. Only its likeliest places were calculated, so a lower one may have been missed. Only the nearest neighbours are listed, so longer bonds may be left out."]}, "run_times": {"this_property": ["Our DFT code, r²SCAN single point, 2 runs (8 atoms): 6 s (36 k-points) and 11 s (147 k-points) on 4 vCPUs (AMD EPYC).", "Our DFT code, r²SCAN single point with band energies, 3 runs (8 atoms): from 6 s (36 k-points, bands at 7 k-points) to 11 s (36 k-points, bands at 39 k-points) on 4 vCPUs (AMD EPYC), summing to 26 s.", "Our DFT code, HSE06 single point with band energies (8 atoms, 75 k-points, bands at 2 k-points): 57 s on 16 vCPUs (AMD EPYC).", "Our DFT code, r²SCAN DFPT Γ-point phonons, permittivity and Born charges with their ground state (8 atoms, 5×5×5 k-mesh, further k-points of its own for the field's response): 41 s on 16 vCPUs (AMD EPYC).", "pydefect, finite-size charge corrections, 63 runs: 2 to 5 s each on 4 vCPUs, summing to 2.9 min.", "Its runs, timed or not, include those on the perfect crystal, and any on an element, but not those behind its hull of competing phases."]}}